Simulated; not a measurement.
{"formula": "CaFeF5", "space_group": "P2_1/c", "property": "band gap and magnetic moments under pressure", "method": {"name": "r²SCAN+U (U = 2.5 eV on Fe), from cells of slightly less and more volume with the shape and atoms relaxed, at 0 K", "program": "dft", "known_error": "In our tests of r²SCAN on nine mostly stiff crystals without moments, the gap's dE/d ln V was on average 1.0 eV from the measured one and its dE/dP 7 meV per GPa, though a soft crystal's error per GPa can be many times that, and those tests say nothing of a magnet's slopes."}, "notes": ["The remaining notes are on the crystal's structure and ground state.", "In our tests on five chlorides and bromides, the gap in r²SCAN with a U was up to 1.5 eV too narrow. We have tested no fluoride, whose gap may be several eV too narrow.", "r²SCAN+U can choose the wrong magnetic order, or give one to a crystal that really has none."], "caution": "Some of these results are doubtful; see the notes after them.", "structure": {"cell": {"a": 5.494, "b": 10.118, "c": 7.601, "beta": 109.79}, "sites": [["Ca", "4e", 0.0308, 0.02, 0.2549], ["Fe", "4e", 0.3934, 0.2457, 0.6], ["F", "4e", 0.104, 0.1196, 0.5551], ["F", "4e", 0.1434, 0.1117, 0.0037], ["F", "4e", 0.3254, 0.64, 0.3615], ["F", "4e", 0.3467, 0.2023, 0.3371], ["F", "4e", 0.3867, 0.6004, 0.8089]], "relaxed_in": "r²SCAN+U (U = 2.5 eV on Fe)", "starting_structure": "a measured one from the Crystallography Open Database"}, "values": {"gap_slope_with_pressure_meV_per_GPa": null, "gap_slope_with_log_volume_eV": null, "least_direct_gap_slope_with_log_volume_eV": 0.08, "log_moment_slope_with_log_volume": 0.0, "hydrostatic_bulk_modulus_GPa": 53.5}, "ground_state": {"method": "r²SCAN+U", "program": "dft", "energy_above_hull_meV_per_atom": 15, "band_gap_eV": 3.75, "magnetic_order": "antiferromagnetic"}, "notes_on_the_results": {"notes": ["With 2% less and more volume (steps of 0.02 in ln V), and the shape and atoms relaxed, in the same magnetic order, the pressure changes by +0.99 and −1.15 GPa, which is a bulk modulus of 53.5 GPa. Each 1% of volume changes a by 0.64%, b by 0.12% and c by 0.28%, and the angles too.", "The r²SCAN+U gap changes by +7 meV when squeezed and by +2 meV when stretched. Those make no single slope. The squeezed side alone gives a dE/d ln V of −0.36 eV and the stretched side 0.08, and neither counts as a result.", "The least direct gap changes by 0 meV when squeezed and by +3 meV when stretched, so its dE/d ln V is 0.08 eV and its dE/dP is −1.4 meV per GPa. The two sides differ, so that slope is rough.", "The integral of the spin density's size, which is 0.70 μB per atom, changes by −0.01% when squeezed and by 0.00% when stretched, so d ln m/d ln V is 0.00.", "A slope of under 1 eV in the volume is within the method's error, so even its sign is unsure."]}, "run_times": {"this_property": ["r²SCAN+U relaxation in a fixed cell, 9 runs (28 atoms, 108 k-points, spin-polarised): from 79 s (2 steps) to 5.0 min (4 steps) on 16 vCPUs, summing to 19 min.", "r²SCAN+U single point with band energies, 3 runs (28 atoms, 108 k-points, bands at 37 k-points, spin-polarised): 59 to 71 s each on 16 vCPUs (AMD EPYC), summing to 3.2 min.", "Together these used 6.0 vCPU-hours."]}}